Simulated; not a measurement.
{"formula": "Ru2Ge3", "space_group": "P-4c2", "property": "vacancy", "of": {"defect": "Ru vacancy", "site": ["Ru", "2a", 0, 0, 0.25], "charge": 0}, "method": {"name": "r²SCAN supercell, relaxed in a fixed cell", "program": "dft", "known_error": "In 25 pure metals the vacancy's energy was 0.3 eV from the measured one on average and up to 1.1 eV off, and five vacancies other than O's in compounds with a gap were 0.2 to 1.1 eV too low; no alloy or metallic compound was checked, and of magnetic compounds only two oxides, whose O vacancies were 0.3 and 0.9 eV too high."}, "notes": ["It is in a supercell of 80 atoms that repeats every 11.5 Å.", "In the compound the chemical potential of Ru is at most its element's, and wherever it is lower, the vacancy costs less by as much.", "Only the neutral defect was calculated, though in a crystal with a gap a charged one may cost less.", "An element's sites are numbered in the order in which the structure lists them.", "The remaining notes are on the crystal's structure and ground state.", "A real form can lie above another if it is made at high pressure or temperature. DFT can also misrank two forms, as r²SCAN puts rutile above anatase, and hcp Co above bcc.", "In an intermetallic compound, boride, carbide or silicide of a transition metal, the gap in r²SCAN can be too wide as well as too narrow."], "values": {"formation_energy_with_its_atom_put_in_its_element_eV": 2.61, "the_same_with_no_atom_moved_eV": 3.22, "element_as": "hcp Ru (space group P6_3/mmc)", "change_of_net_moment_muB": 0.0}, "structure": {"cell": {"a": 5.736, "c": 9.278}, "sites": [["Ru", "2a", 0, 0, 0.25], ["Ru", "2d", 0.5, 0.5, 0], ["Ru", "4i", 0, 0.5, 0.1233], ["Ge", "4e", 0.3265, 0.3265, 0.25], ["Ge", "8j", 0.1517, 0.2823, 0.9143]], "relaxed_in": "r²SCAN", "starting_structure": "a calculated one from the Materials Project"}, "ground_state": {"method": "r²SCAN", "program": "dft", "energy_above_hull_meV_per_atom": 6, "magnetic_order": "none"}, "notes_on_the_results": {"notes": ["Of the sites that DFT relaxed, the cheapest is Ru1.", "Relaxing moves the nearest atoms: 6 Ge by between 0.08 Å inwards and 0.06 Å outwards.", "The crystal's gap in r²SCAN is 0.46 eV, and the vacancy leaves 2.0 electrons in it, about 0.1 eV above the valence band (from 0.0 to 0.5 eV in this cell).", "A learned potential (PET-OMat) gave DFT its first guesses, and found no other low minimum by pushing the atoms around this vacancy. Also relaxed: Ru3, 0.05 eV higher (its largest move is Ge's 0.28 Å and its shortest new contact is Ge–Ge at 2.64 Å); Ru2, 0.24 eV higher (its largest move is Ge's 0.20 Å).", "The remaining notes are on the crystal's structure and ground state.", "The crystal lies 6 meV per atom above another structure of this formula, one from the Materials Project in space group Pbcn."]}, "run_times": {"this_property": ["The learned potential PET-OMat, relaxations of a supercell with a vacancy (79 atoms, 3 defect positions): 1.7 min on 16 vCPUs (AMD EPYC).", "r²SCAN relaxation in a fixed cell, 4 runs (2×2×2 k-mesh): from 41 s (79 atoms, 5 steps) to 90 s (79 atoms, 9 steps) on 16 vCPUs (AMD EPYC), summing to 4.2 min.", "r²SCAN single point, 11 runs (79 atoms): from 23 s (2×2×2 k-mesh) to 2.5 min (32 k-points) on 16 vCPUs (AMD EPYC), summing to 12 min.", "r²SCAN single point (20 atoms, 32 k-points): 16 s on 4 vCPUs (AMD EPYC).", "Together these used 4.7 vCPU-hours.", "Its runs, timed or not, include those on the perfect crystal, but not any shared ones behind its element's energy."]}}